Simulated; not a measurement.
{"formula": "Fe5Si", "space_group": "Cmmm", "property": "orbital make-up of the electronic states", "method": {"name": "r²SCAN, with Löwdin's projections of the states", "program": "our DFT code", "known_error": "In our tests on 61 crystals, our DFT code and VASP agreed within 0.05 eV on a centre and 1 point on a share nine times in ten, but another choice of orbitals often changes a share by 10 to 60% of itself, and typically moves a centre by 0.1 eV, or by 0.3 for an early metal's d and 0.7 for a metal's p."}, "notes": ["Our DFT code projects the states on free atoms' orbitals, made orthogonal by Löwdin's method, and our own script averages over energy, so counts and shares are approximate.", "A shell's centre is the mean energy of the middle 80% of its filled states, over all its element's atoms, and its marks are the means around their 10% and 90% points. Its count includes its share of the bonds, so a formally empty shell has one too.", "Energies are from the Fermi level, and states are counted down to −12 eV, or −17 for Si 3p. A shell may have gaps between its marks, so its centre is a mean and needn't be a level. Weight in a distant band can pull a mark far out, and the centre too.", "Densities of states are of both spins, and are converged to about 5%, except beside narrow peaks and in dips. Those at the Fermi level are averaged over about 0.1 eV, so beside a steep edge they take in its tail.", "The rest of the states lies in shells that aren't named, such as most elements' outer s, or in no orbital, as between the atoms. Most metals' empty p shells aren't projected on, so their neighbours' counts and shares take in part of that weight.", "The remaining notes are on the crystal's structure and ground state.", "r²SCAN puts the magnetic metals Cr, Fe and Co too low in energy beside many of their compounds, so one that has been made can seem unstable, most of all where that element is among its competing phases.", "r²SCAN can give a metal moments that are too large, or that the real one lacks, and can choose the wrong order."], "caution": "The crystal's structure or ground state is in some doubt; see the notes after the results.", "values": {"filled_shells": {"Fe 3d": {"electrons_per_atom": 6.8, "centre_eV": -2.57, "lower_mark_eV": -4.7, "upper_mark_eV": -0.9}, "Si 3p": {"electrons_per_atom": 3.2, "centre_eV": -4.7, "lower_mark_eV": -7.4, "upper_mark_eV": -1.5}}, "states_at_the_fermi_level_per_eV_per_atom": 0.63, "mean_states_per_eV_per_atom_in_ranges_from_the_fermi_level": {"−1.5 to 0 eV": 1.05, "−0.3 to 0 eV": 0.71, "0 to 0.3 eV": 0.55, "0 to 1.5 eV": 0.55}, "shares_at_the_fermi_level_percent": {"Fe 3d": 81, "Si 3p": 6, "the rest": 13}, "states_at_the_fermi_level_per_eV_per_atom_of_its_element": {"Fe 3d": 0.61, "Si 3p": 0.24}}, "structure": {"cell": {"a": 3.024, "b": 11.696, "c": 3.921}, "sites": [["Fe", "2a", 0, 0, 0], ["Fe", "4i", 0, 0.3359, 0], ["Fe", "4j", 0, 0.1657, 0.5], ["Si", "2c", 0.5, 0, 0.5]], "relaxed_in": "r²SCAN", "starting_structure": "a calculated one from the Alexandria database"}, "ground_state": {"method": "r²SCAN", "program": "our DFT code", "energy_above_hull_meV_per_atom": 35, "magnetic_order": "ferromagnetic"}, "notes_on_the_results": {"notes": ["Within 1.5 eV of the Fermi level the density of states, per eV and atom and averaged over about 0.1 eV, is highest (1.79) at the lower end of that range. Within 1.5 eV of the Fermi level it is lowest (0.44) at +0.90 eV.", "The remaining notes are on the crystal's structure and ground state.", "Another structure of this formula, one from Alexandria in space group P-3m1, lies 34 meV per atom below the crystal."]}, "run_times": {"this_property": ["Our DFT code, r²SCAN single point with density of states (6 atoms, 1,296 k-points, 8,228-point k-mesh for the density of states, spin-polarised): 61 s on 16 vCPUs (AMD EPYC)."]}}